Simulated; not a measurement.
{"formula": "Ag(C2H6N2S)(CN)", "space_group": "P-1", "property": "band gap under pressure", "method": {"name": "r²SCAN+rVV10, from cells of slightly less and more volume with the shape and atoms relaxed, at 0 K", "program": "dft", "known_error": "In our tests of r²SCAN on nine mostly stiff crystals without moments, the gap's dE/d ln V was on average 1.0 eV from the measured one and its dE/dP 7 meV per GPa, though a soft crystal's error per GPa can be many times that."}, "notes": ["The remaining notes are on the crystal's structure and ground state.", "r²SCAN+rVV10 puts Cu's and Ag's filled d levels too high, so such a compound's gap is typically 0.6 to 1.1 eV too narrow, and can close."], "caution": "Some of these results are doubtful; see the notes after them.", "structure": {"cell": {"a": 3.979, "b": 9.26, "c": 9.59, "alpha": 115.69, "beta": 98.68, "gamma": 94.2}, "sites": [["Ag", "2i", 0.2078, 0.1416, 0.0207], ["C", "2i", 0.1232, 0.1192, 0.2231], ["C", "2i", 0.3102, 0.5852, 0.3804], ["C", "2i", 0.4184, 0.7202, 0.217], ["N", "2i", 0.0903, 0.1186, 0.3416], ["N", "2i", 0.2546, 0.6018, 0.2357], ["N", "2i", 0.3623, 0.1614, 0.6632], ["H", "2i", 0.1526, 0.473, 0.3578], ["H", "2i", 0.0964, 0.5115, 0.1385], ["H", "2i", 0.2401, 0.6876, 0.4776], ["H", "2i", 0.2428, 0.0701, 0.6786], ["H", "2i", 0.2993, 0.1577, 0.5541], ["H", "2i", 0.5798, 0.577, 0.4156], ["S", "2i", 0.3329, 0.7119, 0.0309]], "relaxed_in": "r²SCAN+rVV10", "starting_structure": "a measured one from the Crystallography Open Database"}, "values": {"gap_slope_with_pressure_meV_per_GPa": null, "gap_slope_with_log_volume_eV": null, "least_direct_gap_slope_with_log_volume_eV": null, "hydrostatic_bulk_modulus_GPa": null}, "ground_state": {"method": "r²SCAN+rVV10", "program": "dft", "energy_above_hull_meV_per_atom": 170, "band_gap_eV": 3.39, "magnetic_order": "none"}, "notes_on_the_results": {"notes": ["Under pressure the cell's shape doesn't follow smoothly, so the numbers that follow may be far off, and don't count as results. With 2% less and more volume (steps of 0.02 in ln V), and the shape and atoms relaxed, the pressure changes by +0.24 and −0.21 GPa, which is a bulk modulus of 11.3 GPa. Each 1% of volume changes a by 0.52%, b by 0.21% and c by 0.23%, and the angles too. The r²SCAN+rVV10 gap changes by −17 meV when squeezed and by +37 meV when stretched. Those make no single slope. The squeezed side alone gives a dE/d ln V of 0.83 eV and the stretched side 1.84, and neither counts as a result. The least direct gap changes by −21 meV when squeezed and by +40 meV when stretched. Those make no single slope. The squeezed side alone gives a dE/d ln V of 1.05 eV and the stretched side 2.01, and neither counts as a result.", "Its elastic constants didn't settle whether the structure is mechanically stable, and these results are for it with its symmetry kept.", "The remaining notes are on the crystal's structure and ground state.", "Its volume ends 7% smaller than in the measured structure from which it began. The calculation leaves out thermal and zero-point expansion."]}, "run_times": {"this_property": ["r²SCAN+rVV10 relaxation in a fixed cell, 11 runs (28 atoms, 160 k-points): from 23 s (1 step) to 71 s (10 steps) on 16 vCPUs (AMD EPYC), summing to 11 min.", "r²SCAN+rVV10 single point with band energies, 3 runs (28 atoms, 40 k-points): from 15 s to 16 s (both of those: bands at 85 k-points) on 16 vCPUs (AMD EPYC), summing to 46 s.", "Together these used 3.0 vCPU-hours."]}}